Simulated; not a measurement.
{"formula": "RbCo(SO4)2", "space_group": "P-1", "property": "electric field gradients and quadrupole couplings", "method": {"name": "r²SCAN+U (U = 2.3 eV on Co)", "program": "dft", "known_error": "In our tests on 74 crystals, none a known magnet or with a U, 83 quadrupole couplings lay typically 10% from the measured ones, but small ones can be far off, and in four salts with nearly degenerate d orbitals Fe's Mössbauer splittings were mostly 1.6 to 3 times too large."}, "notes": ["The gradients are for atoms at rest. Vzz is the tensor's principal value of largest size. A coupling is the size of eQVzz/h, for the isotope's tabulated quadrupole moment Q (Stone, IAEA, INDC(NDS)-0833, 2021). A site's number counts its element's sites in the structure's order.", "The gradients are those of the magnetic state, whose order, uneven filling of the orbitals or slight distortion can give a site a gradient or an asymmetry that the structure's symmetry forbids. Where it makes a site's atoms differ, the largest is given. An NQR line leaves out the hyperfine field of that order, which would split it.", "The remaining notes are on the crystal's structure and ground state.", "In our tests on oxides, the gap in r²SCAN with a U missed measured ones by 0.5 eV on average, and was about as often too wide as too narrow.", "r²SCAN+U can choose the wrong magnetic order, or give one to a crystal that really has none.", "With a U, an order of the d orbitals can distort a crystal far more than it really does."], "caution": "The crystal's structure or ground state is in some doubt; see the notes after the results.", "values": {"sites": {"Rb": {"Vzz_1e21_V_per_m2": 4.1, "asymmetry": 0.03, "isotope": "87Rb", "quadrupole_coupling_size_MHz": 13.2, "highest_NQR_line_MHz": 6.62}, "Co": {"Vzz_1e21_V_per_m2": 17.9, "asymmetry": 0.23, "Vzz_axis": "at 19° to its shortest bond (to O)", "isotope": "59Co", "quadrupole_coupling_size_MHz": 181, "highest_NQR_line_MHz": 38.7}, "S": {"Vzz_1e21_V_per_m2": -2.97, "asymmetry": 0.61, "isotope": "33S", "quadrupole_coupling_size_MHz": 4.98, "highest_NQR_line_MHz": 2.64}, "O1": {"Vzz_1e21_V_per_m2": 14.1, "asymmetry": 0.12, "isotope": "17O", "quadrupole_coupling_size_MHz": 8.7, "highest_NQR_line_MHz": 2.6}, "O2": {"Vzz_1e21_V_per_m2": 14.1, "asymmetry": 0.21, "isotope": "17O", "quadrupole_coupling_size_MHz": 8.74, "highest_NQR_line_MHz": 2.6}, "O3": {"Vzz_1e21_V_per_m2": 12.6, "asymmetry": 0.05, "isotope": "17O", "quadrupole_coupling_size_MHz": 7.82, "highest_NQR_line_MHz": 2.35}, "O4": {"Vzz_1e21_V_per_m2": 14.3, "asymmetry": 0.27, "isotope": "17O", "quadrupole_coupling_size_MHz": 8.83, "highest_NQR_line_MHz": 2.61}}}, "structure": {"cell": {"a": 4.791, "b": 4.805, "c": 8.371, "alpha": 89.1, "beta": 89.07, "gamma": 60.75}, "sites": [["Rb", "1a", 0, 0, 0], ["Co", "1b", 0, 0, 0.5], ["S", "2i", 0.3302, 0.3404, 0.2987], ["O", "2i", 0.0587, 0.6466, 0.3542], ["O", "2i", 0.286, 0.07, 0.3622], ["O", "2i", 0.3338, 0.3314, 0.1252], ["O", "2i", 0.3646, 0.6978, 0.6416]], "relaxed_in": "r²SCAN+U (U = 2.3 eV on Co)", "starting_structure": "a calculated one, made by putting other elements into a structure from the Materials Project or the Crystallography Open Database and relaxing it with the learned potential PET-OMat"}, "ground_state": {"method": "r²SCAN+U", "program": "dft", "energy_above_hull_meV_per_atom": 6, "magnetic_order": "antiferromagnetic", "kind_of_order_is_decided_in_this_method": false}, "notes_on_the_results": {"notes": ["By Löwdin's projections, Co's d orbitals hold 6.80 electrons, and dxy + dx²−y² − (dxz + dyz)/2 − dz² is +0.69, with z along the axis of Vzz. These counts move charge from anions to cations, so they compare only between sites with like neighbours, and to about 0.03 electron. A positive imbalance makes Vzz more positive, but uneven p orbitals, which aren't counted, often outweigh it.", "The remaining notes are on the crystal's structure and ground state.", "The crystal's relaxation began in space group P-3 with 12 atoms in the primitive cell, and didn't keep that symmetry.", "The crystal lies 6 meV per atom above another structure of this formula, one from OQMD in space group C2/m.", "The electrons with a U may settle in several states, and this is the lowest that a search found in this cell."]}, "run_times": {"this_property": ["r²SCAN+U single point with electric field gradients (24 atoms, 128 k-points, spin-polarised): 22 s on 16 vCPUs (AMD EPYC).", "r²SCAN+U single point (24 atoms, 128 k-points, spin-polarised): 65 s on 16 vCPUs (Intel Xeon).", "Together these used 23 vCPU-minutes."]}}